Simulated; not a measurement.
{"property": "migration barrier, by several methods", "host": "BAs", "host_structure": "zinc-blende", "defect": "interstitial N", "charge": -1, "unpaired_electrons": 0, "definition": "The highest point of the lowest path that was found on which the guest can travel without end in at least one direction, counted from the defect's lowest form (a form is a relaxed local minimum), at a fixed charge and spin. As for diffusion in equilibrium, the path needn't pass through that form, though a guest that starts there has to get out of it first. The guest may take a host atom's site while that atom stays beside it (within 3.3 Å for the lowest form, unless the path has a lower one, and about 4.7 Å on the way, or 0.3 Å more in the larger cell). It leaves out the energy to form the defect, and any trapping at others. That path is r²SCAN's, for travel in all three dimensions. A rough first look in r²SCAN tried the charges +3, +1, 0 and −1, and set aside +3, for which it had no lowest form that held its carriers. This one was taken as the lowest of the rest over part of the gap. It needn't be the stable one at a given Fermi level.", "in_every_method": "The structures are r²SCAN's, in fixed supercells on the host's r²SCAN lattice, and the other methods' values are at those. A method shares the doubts of those that it builds on. There is no zero-point, thermal or spin–orbit term, and the two functionals have no added dispersion term. The values are for supercells with no spin polarisation, and a state with opposite moments on two parts of the defect can be lower. A charged cell has a uniform background, and no correction, which would nearly cancel in a barrier.", "check_against_measurements": "Only the two functionals were set against measurements of anything like this defect. The search can miss a lower form or path, which no later method would mend, and a measured barrier can include trapping or be along a harder direction.", "methods": [{"method": "r²SCAN", "program": "dft", "how": "Plane-wave PAW DFT, on the host's r²SCAN lattice, with the supercell fixed and all atoms free. Forms were relaxed from many starts and joined by climbing-image elastic bands, in r²SCAN at 420 eV, in 64 sites with 2×2×2 k-points. The search then went on from its low forms and hops in 216 sites with one mean-value k-point. In all it took 82 relaxations and 47 bands in r²SCAN. r²SCAN's barrier is from single points on the deciding structures, at 520 eV with 2×2×2 k-points. Those runs were made earlier, and aren't among the times below.", "known_error": "It missed 10 loosely measured barriers of interstitials, most in nitrides, by 0.43 eV on average (at worst 1.15 too low).", "barrier_eV": 1.44}, {"method": "HSE06", "program": "dft", "how": "r²SCAN's value, plus the change from r²SCAN to HSE06 in self-consistent single points, in 64 sites at 520 eV with 2×2×2 k-points.", "known_error": "With its own structures it did about as well as r²SCAN on those.", "barrier_eV": 1.59}, {"method": "RPA+ on r²SCAN's orbitals", "program": "dft", "how": "r²SCAN's value, plus the change from r²SCAN to exact exchange with random-phase correlation and a local short-range correction, evaluated once on r²SCAN's orbitals. That is for the whole cell of 64 sites at 500 eV, without the cores' correlation, at the one k-point (½, ½, 0).", "known_error": "It wasn't checked on this sort of defect, and was no nearer than r²SCAN to other guests' measured barriers. Another k-point moved its change by up to 0.24 eV in a test with a small gap, and by 0.03 or less in four others.", "doubts": ["Some of these results are doubtful; see the notes after them."], "barrier_eV": 1.49, "each_run_with_its_scf": ["11.3 minutes on 32 vCPUs, with 18 GiB", "13.0 minutes on 32 vCPUs, with 18 GiB"], "notes_on_the_results": {"doubts": ["r²SCAN's own value at that k-point differs by 0.40 eV from that with the cell's usual sampling, so the defect's levels disperse or its state differs."]}}, {"method": "RPA+ on HSE06's orbitals", "program": "dft", "how": "HSE06's value, plus the change from HSE06 to exact exchange with random-phase correlation and a local short-range correction, evaluated once on HSE06's orbitals. That is for the whole cell of 64 sites at 500 eV, without the cores' correlation, at the one k-point (½, ½, 0).", "known_error": "It wasn't checked on this sort of defect, and was no nearer than r²SCAN to other guests' measured barriers. Other k-points moved its change by up to 0.05 eV in five hops in Si and Ge.", "doubts": ["Some of these results are doubtful; see the notes after them."], "barrier_eV": 1.51, "each_run_with_its_scf": ["13.5 minutes on 32 vCPUs, with 21 GiB", "23.1 minutes on 32 vCPUs, with 21 GiB"], "notes_on_the_results": {"doubts": ["HSE06's own value at that k-point differs by 0.38 eV from that with the cell's usual sampling, so the defect's levels disperse or its state differs."]}}, {"method": "CCSD(T) embedded in RPA+", "program": "dft", "how": "The value in RPA+ on HSE06's orbitals, plus the change when coupled cluster with singles, doubles and perturbative triples replaces it for 78 electrons on and around 1 N, 4 B and 4 As, in the same cell and at the same k-point. It keeps about 8 to 11 virtual natural orbitals for each occupied one, with an MP2 correction for more. The rest of the crystal stays in RPA+.", "known_error": "It wasn't checked on this sort of defect, and was no nearer than r²SCAN to other guests' measured barriers. A larger region or more virtual orbitals moved it by up to 0.03 eV in five simple closed-shell hops.", "doubts": ["Some of these results are doubtful; see the notes after them."], "barrier_eV": 1.5, "each_run_with_its_scf_and_rpa": ["44.7 minutes on 32 vCPUs, with 39 GiB", "68.5 minutes on 32 vCPUs, with 38 GiB"], "notes_on_the_results": {"doubts": ["The region's orbitals weren't clearly set apart from the rest in both structures, so the two regions may not be alike."]}}], "warnings_in_those_runs": {"correlation_precision": "With these settings, the correlated method runs partly below double precision."}, "structures": {"about": "r²SCAN's places in the smaller cell, in Å, of the atoms near the change, at the minimum and then at the saddle, where like atoms are paired by nearness. The saddle needn't lie beside the minimum, so the arrows needn't show a single hop, and an atom's periodic image may be nearer to the guest than the place that is shown. A star marks CCSD(T)'s region.", "unit_cell_ang": [[4.784, 0.0, 0.0], [0.0, 4.784, 0.0], [0.0, 0.0, 4.784]], "supercell_ang": [[0.0, 0.0, 9.568], [9.568, 0.0, 0.0], [0.0, 9.568, 0.0]], "atoms": ["N* 0.00 0.00 0.00 → -0.05 0.26 0.26", "B* -1.21 0.48 0.46 → -1.41 0.27 0.25", "As* 0.00 1.63 1.61 → 0.24 1.66 1.64", "As* 0.32 -1.18 -1.20 → 0.24 -1.13 -1.15", "B* -1.17 2.78 2.76 → -1.15 2.71 2.69", "As* -2.39 -0.90 1.47 → -2.44 -0.96 1.48", "As* -2.38 1.49 -0.92 → -2.43 1.50 -0.98", "B* 1.21 2.66 0.28 → 1.29 2.73 0.29", "B* 1.21 0.30 2.64 → 1.29 0.31 2.71", "B 1.35 -2.27 0.18 → 1.29 -2.19 0.21", "B 1.35 0.20 -2.28 → 1.29 0.23 -2.21", "As 2.39 -0.92 1.40 → 2.41 -0.92 1.44", "As 2.39 1.42 -0.94 → 2.41 1.46 -0.94", "As 0.06 3.91 3.89 → 0.05 3.88 3.86", "As 2.45 3.85 1.44 → 2.48 3.90 1.45", "As 2.45 1.46 3.83 → 2.48 1.47 3.88", "B -3.56 2.67 0.26 → -3.57 2.68 0.26", "B -3.56 0.28 2.66 → -3.57 0.28 2.66", "B -3.54 -2.11 0.25 → -3.57 -2.14 0.24", "B -3.54 0.27 -2.13 → -3.57 0.26 -2.16", "As -2.36 3.88 1.46 → -2.34 3.86 1.45", "As -2.36 1.48 3.86 → -2.34 1.47 3.84", "B -1.15 -2.17 -2.19 → -1.15 -2.17 -2.19"]}, "run_times": ["r²SCAN single point, in the DFT code, 2 runs (65 atoms): 14 to 21 s each on 16 vCPUs (AMD EPYC).", "HSE06 single point, in the DFT code, 2 runs (65 atoms): 85 s each on 16 vCPUs (AMD EPYC).", "RPA+ single point on r²SCAN's orbitals, in the DFT code, 2 runs (65 atoms): 681 to 780 s each on 32 vCPUs (AMD EPYC).", "RPA+ single point on HSE06's orbitals, in the DFT code, 2 runs (65 atoms): 813 to 1,390 s each on 32 vCPUs (AMD EPYC).", "CCSD(T) within RPA+ single point on HSE06's orbitals, in the DFT code, 2 runs (65 atoms): 2,684 to 4,111 s each on 32 vCPUs (AMD EPYC)."]}